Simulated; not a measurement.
{"formula": "Ru2InSn", "space_group": "Fm-3m", "property": "optical response and colour of a metal", "method": {"name": "r²SCAN", "program": "dft", "known_error": "In our tests on 21 metals, its reflectance near 633 nm missed the measured one by 4 percentage points in the median, but by 19 to 28 in copper, TiN and AuAl₂, and in an earlier test by 38 in VN."}, "notes": ["The spectrum is that of independent particles, without local fields or spin–orbit coupling. The free electrons' damping isn't calculated, but taken as 0.1 eV. The transitions between bands are smeared by 0.1 eV, and their lifetimes, which would smooth peaks and dips, are left out.", "A reflectance is a flat surface's at normal incidence, and the colour is that of its mirror reflection in daylight. They and ε are means over polarisations. The film is free-standing and has that mean ε, and the sunlight is AM1.5G. The sphere is far smaller than the wavelength, and a value for a range is a mean over photon energy. The dip is the lowest clear local minimum from 390 to 750 nm, and its place is only rough.", "The lowest plasmon is taken as the first energy at which ε₁ rises through zero with an ε₂ under 2, or under 5 if that zero is sharp. The strongest peak of energy loss can lie far higher. Over 8 eV ε₁ often grazes zero, so the plasmon can be many eV wide, and another zero could have counted. Its energy hasn't been tested against measurement."], "values": {"unscreened_plasma_energy_of_free_electrons_eV": 5.8, "lowest_plasmon_eV": 16.49, "interband_onset_eV": null, "reflectance_percent": {"450 nm": 38, "550 nm": 51, "633 nm": 48, "650 nm": 47}, "permittivity_at_633_nm": {"ε1": 8.4, "ε2": 19}, "dip_in_reflectance": {"wavelength_nm": 460, "reflectance_percent": 38}, "interband_ε2": {"0.5 eV": 16, "0.75 eV": 5.9, "1 eV": 3.8, "1.25 eV": 4.8, "1.5 eV": 7.9, "2 eV": 20, "3 eV": 13, "5 eV": 6.8}, "colour_CIELAB": {"L*": 76, "a*": -3, "b*": 10, "C*": 11}, "sunlight_absorbed_by_an_opaque_piece_percent": 47, "daylight_through_a_10_nm_film_percent": 26, "absorption_of_a_small_sphere_in_water_um2_per_um3": {"400 to 700 nm": 15, "700 to 1350 nm": 9.8}, "mean_interband_ε2_from_800_to_2500_nm": 6.3}, "structure": {"cell": {"a": 6.393}, "sites": [["Ru", "8c", 0.25, 0.25, 0.25], ["In", "4a", 0, 0, 0], ["Sn", "4b", 0.5, 0.5, 0.5]], "relaxed_in": "r²SCAN", "starting_structure": "a calculated one from the Alexandria database"}, "ground_state": {"method": "r²SCAN", "program": "dft", "energy_above_hull_meV_per_atom": 62, "magnetic_order": "none"}, "notes_on_the_results": {"notes": ["The mean ε₁ first rises through zero at 1.32 eV, but with an ε₂ of 6.8 that is too damped to count as a plasmon. The lowest zero that is sharp, or has little loss, is the plasmon at 16.49 eV.", "Up to 8 eV, the mean ε₂ of the transitions between bands has local peaks of 20 at 2.1 eV, 13 at 3.2 eV and 16 at 7.0 eV. It is already over 1 at 0.3 eV, the lowest energy that is looked at, so no onset is given. A clear window, in which it stays under 1 just above the plasmon, is looked for only where the plasmon lies under 5 eV.", "Between 0.5 and 5 eV, a small sphere of it in water absorbs with its most prominent peak at 4.19 eV, where its cross-section for each volume is 42 μm² per μm³ and ε is 1.7 + 6.8i. The sphere's plasmon needs ε₁ near −3.5 and a small ε₂."]}, "run_times": {"this_property": ["r²SCAN single point with independent-particle optics (4 atoms, 1,024 k-points, 61 bands, k·p interpolation between the k-points): 25 s on 4 vCPUs (Intel Xeon)."]}}